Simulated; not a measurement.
{"formula": "PdTiF6", "space_group": "R-3", "property": "phonon spectrum", "method": {"name": "harmonic phonons by finite displacements in r²SCAN", "program": "The DFT code for the forces and phonopy 4.13 for the interpolation, with our own scripts for the force constants and sums", "known_error": "In our tests of r²SCAN on magnetic insulators, mostly with a U, the highest optical frequency at Γ, without any longitudinal shift, was typically 1% from the measured one and at worst 35% (17 crystals), and the entropy, which lacks the spins' part, up to 22% too low (4)."}, "notes": ["The force constants are from frozen waves at 20 distinct wavevectors, on a superlattice that is at least 11 Å across.", "Its magnetic state has less symmetry than its space group, as has any distortion that comes with it, which can split modes, and where it makes two kinds of one named point, the softer is listed.", "The LO–TO splitting is from Born charges and ε∞ found by perturbation theory with PBEsol+U, on the crystal as relaxed in PBEsol+U, with a U of 3.5 eV on Pd, so the longitudinal modes and the highest frequency are less sure than the rest.", "The optical frequencies at Γ are without the shift of the longitudinal modes.", "The sums over the modes are given whether or not the crystal survives to each temperature, and leave out anharmonicity, thermal expansion and the spins' part.", "An instability between the calculated wavevectors could be missed, as could a weak one to a uniform strain.", "The Debye temperature is that of a Debye spectrum with the same mean frequency, and can lie far from the usual one, which rests on the sound waves.", "Wavevectors q are in the reciprocal axes of the conventional cell.", "The remaining notes are on the crystal's structure and ground state.", "r²SCAN can choose the wrong magnetic order, or give one to a crystal that really has none."], "caution": "Some of these results are doubtful; see the notes after them.", "values": {"has_imaginary_modes": false, "highest_frequency_cm-1": 700, "optical_frequencies_at_gamma_cm-1": [119, 119, 151, 152, 158, 195, 196, 202, 235, 276, 296, 296, 322, 332, 332, 478, 478, 510, 510, 521, 626], "highest_longitudinal_frequency_at_gamma_cm-1": 700, "frequencies_at_zone_boundary_cm-1": {"q = (0, 1/2, 1)": [60, 63, 89, 111, 119, 135, 150, 155, 172, 191, 206, 243, 253, 284, 301, 328, 344, 360, 478, 525, 525, 555, 558, 615], "q = (1/2, 0, 1/2)": [75, 90, 101, 105, 114, 129, 158, 167, 183, 186, 228, 241, 273, 288, 308, 318, 323, 336, 475, 477, 527, 532, 622, 668], "q = (0, 0, 3/2)": [92, 92, 100, 100, 110, 128, 176, 176, 176, 177, 222, 232, 301, 308, 308, 308, 308, 318, 474, 474, 524, 524, 624, 693]}, "dispersion_cm-1": {"(ζ, 0, 0)": {"ζ = 0": [0, 0, 0, 119, 119, 152, 156, 158, 196, 202, 212, 235, 276, 296, 296, 322, 332, 346, 478, 478, 510, 521, 626, 681], "ζ = 3/8*": [52, 75, 87, 110, 121, 141, 147, 175, 177, 189, 221, 239, 270, 295, 304, 312, 334, 342, 475, 481, 525, 528, 622, 658], "ζ = 3/4*": [59, 81, 102, 111, 126, 138, 142, 170, 181, 188, 218, 237, 274, 296, 305, 315, 321, 344, 470, 483, 520, 540, 622, 659], "ζ = 9/8*": [60, 73, 92, 110, 121, 138, 153, 168, 183, 191, 214, 241, 280, 298, 305, 314, 326, 332, 476, 478, 521, 527, 623, 681], "ζ = 3/2": [60, 63, 89, 111, 119, 135, 150, 155, 172, 191, 206, 243, 253, 284, 301, 328, 344, 360, 478, 525, 525, 555, 558, 615]}, "(ζ, ζ, 0)": {"ζ = 0": [0, 0, 0, 119, 119, 152, 156, 158, 196, 202, 212, 235, 276, 296, 296, 322, 332, 346, 478, 478, 510, 521, 626, 681], "ζ = 1/6*": [39, 63, 73, 114, 121, 144, 150, 166, 183, 190, 232, 235, 271, 292, 305, 315, 327, 346, 475, 479, 524, 526, 623, 663], "ζ = 1/4": [55, 82, 95, 109, 123, 136, 141, 165, 180, 194, 228, 234, 267, 293, 305, 311, 333, 348, 475, 487, 526, 531, 621, 648], "ζ = 1/3*": [70, 81, 89, 113, 126, 133, 141, 152, 184, 195, 217, 235, 263, 291, 299, 315, 343, 351, 476, 496, 528, 539, 618, 625], "ζ = 1/2": [60, 63, 89, 111, 119, 135, 150, 155, 172, 191, 206, 243, 253, 284, 301, 328, 344, 360, 478, 525, 525, 555, 558, 615]}, "(0, 0, ζ)": {"ζ = 0": [0, 0, 0, 119, 119, 151, 152, 167, 195, 196, 202, 261, 276, 296, 296, 325, 332, 332, 478, 478, 510, 510, 626, 700], "ζ = 3/8*": [28, 31, 39, 118, 118, 152, 153, 161, 194, 196, 206, 257, 279, 296, 297, 325, 329, 329, 476, 477, 513, 513, 625, 699], "ζ = 3/4*": [54, 58, 71, 115, 117, 150, 157, 157, 192, 193, 211, 249, 287, 298, 299, 322, 323, 323, 474, 475, 518, 519, 624, 697], "ζ = 9/8*": [77, 79, 96, 109, 110, 137, 165, 166, 186, 187, 217, 239, 296, 302, 303, 314, 315, 320, 474, 475, 522, 523, 624, 694], "ζ = 3/2": [92, 92, 100, 100, 110, 128, 176, 176, 176, 177, 222, 232, 301, 308, 308, 308, 308, 318, 474, 474, 524, 524, 624, 693]}}, "density_of_states": {"bin_width_cm-1": 40, "percent_of_modes": [1, 7, 10, 14, 11, 7, 5, 12, 9, 0, 0, 5, 4, 8, 0, 6, 2, 0]}, "mean_frequency_cm-1": 286, "mean_frequency_by_element_cm-1": {"Pd": 159, "Ti": 357, "F": 296}, "debye_temperature_of_the_mean_frequency_K": 549, "widest_gap_cm-1": 109, "branch_groups": [{"branches": 18, "range_cm-1": [0, 360], "kinetic_energy_percent": {"F": 74, "Pd": 17}}, {"branches": 6, "range_cm-1": [469, 700], "kinetic_energy_percent": {"F": 79, "Ti": 21}}], "zero_point_energy_meV_per_atom": 53.2, "vibrational_free_energy_meV_per_atom": {"50 K": 53, "100 K": 51, "200 K": 38, "298 K": 17, "600 K": -87, "1000 K": -281}, "vibrational_entropy_J_per_K_mol_atoms": {"50 K": 2.1, "100 K": 7.1, "200 K": 16.8, "298 K": 24.5, "600 K": 40.2, "1000 K": 52.5}, "isochoric_heat_capacity_J_per_K_mol_atoms": {"50 K": 4.4, "100 K": 10.4, "200 K": 17.5, "298 K": 20.7, "600 K": 23.7, "1000 K": 24.5}, "isochoric_specific_heat_at_298_K_J_per_g_K": 0.618, "mean_on_site_force_constant_N_per_m": {"Pd": 217, "Ti": 463, "F": 130}, "rms_displacement_along_one_axis_at_298_K_Å": null, "rms_displacement_along_one_axis_at_0_K_Å": null, "rms_displacement_by_axis_at_298_K_Å": null}, "structure": {"cell": {"a": 5.152, "c": 14.113}, "sites": [["Pd", "3a", 0, 0, 0], ["Ti", "3b", 0, 0, 0.5], ["F", "18f", 0.0276, 0.3801, 0.2435]], "relaxed_in": "r²SCAN", "starting_structure": "a calculated one, made by putting other elements into a structure from the Materials Project or the Crystallography Open Database and relaxing it with the learned potential PET-OMat"}, "ground_state": {"method": "r²SCAN", "program": "dft", "energy_above_hull_meV_per_atom": 0, "magnetic_order": "antiferromagnetic"}, "notes_on_the_results": {"notes": ["No mode is imaginary at the wavevectors that were calculated. Between them the interpolation dips to 8i cm⁻¹ in a few modes, which is probably its own error.", "The zone's boundary is listed only where a wave doubles the cell. The softest mode there has 51% of its kinetic energy on Pd, 32% on F and 17% on Ti.", "The displacements are unsettled and may be far off, and the sums at 50 to 200 K are less sure than the rest, since they rest on the longest waves, which the interpolation makes too soft.", "The forces are those of its calculated antiferromagnetic order at 0 K.", "The dispersion's lines are in the reciprocal axes of the conventional cell, and run from Γ up to the wave that doubles the primitive cell. A point with * is interpolated, which is least sure for the lowest branches, and can make a real mode imaginary. At ζ = 0 the longitudinal modes have their shift for that direction. The moments make some equivalent directions unlike. Each line is only one of those, and its indices don't say which. Here the interpolation may well make the lowest modes too soft.", "The remaining notes are on the crystal's structure and ground state.", "Without a U, the gap in r²SCAN of a compound with moments on an open d shell can be several times too narrow."]}, "run_times": {"this_property": ["r²SCAN single point, 268 runs (spin-polarised): from 14 s (16 atoms, 128 k-points) to 5.4 min (64 atoms, 32 k-points) on 16 vCPUs, summing to 7.3 h.", "PBEsol+U single point, 2 runs (16 atoms, spin-polarised): 30 s (168 k-points) and 31 s (48 k-points) on 4 vCPUs (Intel Xeon).", "PBEsol+U relaxation (16 atoms, 48 k-points, spin-polarised, 6 steps): 15 s on 16 vCPUs (AMD EPYC).", "PBEsol+U single point with band energies, 2 runs (16 atoms, 168 k-points, spin-polarised): 63 s (bands at 52 k-points) and 68 s (bands at 132 k-points) on 4 vCPUs (Intel Xeon Platinum 8488C).", "PBEsol+U DFPT permittivity and Born charges with their ground state (16 atoms, 75 k-points, 144-point k-mesh for the field's response in a reduced basis, spin-polarised): 3.1 min on 16 vCPUs (AMD EPYC).", "phonopy, phonon spectrum and thermal properties from given force constants (8 atoms): 3 s on 4 vCPUs (AMD EPYC).", "phonopy, phonon density of states from given force constants (8 atoms): 2 s on 4 vCPUs (AMD EPYC).", "phonopy, phonon dispersion from given force constants (8 atoms): 1 s on 4 vCPUs (AMD EPYC).", "Together these used 118 vCPU-hours."]}}